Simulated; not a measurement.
{"formula": "EuF2", "space_group": "Fm-3m", "property": "the electronic and static permittivities, Born charges and optical vibrations at Γ", "method": {"name": "the dielectric response, starting from the crystal as relaxed in r²SCANh", "program": "our DFT code", "run_in": "PBEsol+U", "as_run": ["A magnet's response isn't set up here in r²SCANh, and r²SCAN gave no gap of 0.3 eV or more, so the crystal was relaxed again in PBEsol+U, with a U of 8.8 eV on Eu. Its cell is then 0.4% smaller, and its gap on the k-mesh is 3.59 eV."], "in_general": "Perturbation theory gives the electronic permittivity and, except in most magnets, the Born charges. Where it can't take the ground state's functional, another stands in. Harmonic vibrations give the ions' part. Against measurements, r²SCAN's electronic permittivity was typically 5% off (HSE06's 2%), at worst 31% high or 66% low, and the top frequency 3%. Across 120 crystals, r²SCAN's static permittivity was typically 4% off below 20, and 21% above. Our DFT code gives the electrons' response and force constants. A repeat uses VASP. Our own scripts take slopes where runs give only forces or Berry phases, impose symmetry and sum rules, find the modes, and apply Gonze and Lee's formulas.", "caveats": ["In our tests on other crystals, without a U, PBEsol's electronic permittivity was typically 10% above measurement, and more at narrow gaps."]}, "notes": ["Our DFT code calculated the response to a field and the vibrations at Γ by perturbation theory in PBEsol+U, for the relaxed crystal, in its magnetic order."], "structure": {"cell": {"a": 5.813}, "sites": [["Eu", "4a", 0, 0, 0], ["F", "8c", 0.25, 0.25, 0.25]], "relaxed_in": "r²SCANh", "starting_structure": "a measured one from the Crystallography Open Database"}, "values": {"electronic_permittivity": 2.53, "static_permittivity": 8.6, "refractive_index": 1.591, "birefringence": 0, "lowest_optical_vibration_at_Γ_in_cm⁻¹": 190, "highest_vibration_at_Γ_without_the_longitudinal_shift_in_cm⁻¹": 282, "highest_vibration_at_Γ_with_the_longitudinal_shift_in_cm⁻¹": 348}, "notes_on_the_results": {"notes": ["A magnet's response isn't set up here in r²SCANh, and r²SCAN gave no gap of 0.3 eV or more, so the crystal was relaxed again in PBEsol+U, with a U of 8.8 eV on Eu. Its cell is then 0.4% smaller, and its gap on the k-mesh is 3.59 eV. In our tests on other crystals, without a U, PBEsol's electronic permittivity was typically 10% above measurement, and more at narrow gaps.", "Electronic permittivity ε∞, with the ions held: 2.53. Well below the gap and above the vibrations, the mean gives a refractive index of 1.591.", "Born charges in e, as means over directions: Eu +2.55, F −1.28.", "Static permittivity, with the ions free and the cell held: 8.55. The ions' part comes from the vibration at 190 cm⁻¹, whose kinetic energy is 80% F and 20% Eu.", "Optical vibrations at Γ, without the longitudinal shift, in cm⁻¹: 190* (×3), 282 (×3). Those marked * are infrared-active. The lowest one's kinetic energy is 80% F and 20% Eu, and the highest one's 100% F. With the field that a long polar wave brings, the highest frequency in any direction is 348 cm⁻¹, and that vibration's kinetic energy is 80% F and 20% Eu."]}, "run_times": {"this_calculation": ["Our DFT code, r²SCAN single point (3 atoms, 6×6×6 k-mesh, spin-polarised): 3 s on 4 vCPUs (AMD EPYC).", "Our DFT code, r²SCAN relaxation (3 atoms, 9×9×9 k-mesh, spin-polarised, 4 steps): 9 s on 4 vCPUs (AMD EPYC).", "Our DFT code, r²SCAN relaxation (3 atoms, 16×16×16 k-mesh, spin-polarised, 2 steps): 6 s on 16 vCPUs (AMD EPYC).", "Our DFT code, PBEsol+U single point, 2 runs (3 atoms, spin-polarised): 2 s (6×6×6 k-mesh) and 3 s (9×9×9 k-mesh) on 4 vCPUs (Intel Xeon).", "Our DFT code, PBEsol+U relaxation (3 atoms, 6×6×6 k-mesh, spin-polarised, 4 steps): 4 s on 4 vCPUs (Intel Xeon).", "Our DFT code, PBEsol+U single point with band energies, 2 runs (3 atoms, 9×9×9 k-mesh, spin-polarised): 3 s (bands at 47 k-points) and 3 s (bands at 6 k-points) on 4 vCPUs (Intel Xeon).", "Our DFT code, PBEsol+U DFPT Γ-point phonons, permittivity and Born charges with their ground state (3 atoms, 6×6×6 k-mesh, spin-polarised): 16 s on 4 vCPUs (Intel Xeon).", "Together these used 4.5 vCPU-minutes."]}}